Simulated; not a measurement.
{"formula": "La9ScMg2", "space_group": "P4/mmm", "property": "magnetic ground state among collinear orders", "method": {"name": "r²SCAN", "program": "dft", "known_error": "On metals with no moment on V to Ni or in an f shell in our tests, it told rightly whether a magnet has a net moment or is an antiferromagnet in 4 of 7, gave moments to 7 of 18 that have no magnetic order, and made weak magnets' moments several times too large. Its competing phases and elements may have used any of our builds. Put on one zero, their energies agreed within 0.13 meV per atom in nine of ten, but about one magnetic run in fifty ended in another state."}, "notes": ["The moments are spins alone, and a site's is that within a sphere whose radius is about 0.4 of its atom's shortest bond.", "A label such as La2 counts that element's sites, in the structure's order."], "caution": "Some of these results are doubtful; see the notes after them.", "values": {"magnetic_order": "antiferromagnetic", "kind_of_order_is_decided_in_this_method": true, "net_moment_μB_per_formula_unit": 0.0, "site_moments_μB": {"La2": [0.03, -0.03], "La3": [0.18, -0.18], "La4": [0.06, -0.06]}, "list_of_orders": [{"order": "the ground state's order (spins opposed in none of the La3–La3 pairs at 5.13 Å and all at 10.32 Å)", "energy_meV_per_magnetic_atom": -11.5}, {"order": "spins opposed in 1/5 of the La3–La3 pairs at 5.13 Å and all at 10.32 Å", "energy_meV_per_magnetic_atom": -6.9}, {"order": "no moments", "energy_meV_per_magnetic_atom": 0}]}, "structure": {"cell": {"a": 5.131, "c": 15.445}, "sites": [["La", "1a", 0, 0, 0], ["La", "2e", 0, 0.5, 0.5], ["La", "2g", 0, 0, 0.3341], ["La", "4i", 0, 0.5, 0.1649], ["Sc", "1c", 0.5, 0.5, 0], ["Mg", "2h", 0.5, 0.5, 0.334]], "relaxed_in": "r²SCAN", "starting_structure": "a calculated one from the Alexandria database"}, "ground_state": {"method": "r²SCAN", "program": "dft", "energy_above_hull_meV_per_atom": 46}, "notes_on_the_results": {"notes": ["By their coarse meshes of k-points, the list's energies can be several meV off.", "Spins are parallel out to 10.26 Å, and opposed in all of the La3–La3 pairs at 10.32 Å and in none at 11.47 Å. The spins form (001) layers 5.1 to 10.3 Å apart, two up and two down. DFT often gives a metal weak moments that the real one lacks, so this one's may not be real.", "This is the lowest state found from 14 collinear starts. The list's distances and energies, per magnetic atom, are from rougher runs with fewer k-points, on the structure relaxed from parallel spins. With the full k-points, and relaxed only where that promised a gain, this state lies 7.8 meV per magnetic atom below the state without moments. Relaxing this order promised next to no gain, so its structure is the one to which the parallel start relaxed. The atoms that count as magnetic here are 2/9 of the La."]}}